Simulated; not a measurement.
{"property": "core-level binding energies and their shifts (XPS)", "molecule": "MeNHNH2", "molecule_name": "methylhydrazine", "structure_from": "One conformer of a single free molecule, which r²SCAN+rVV10 in our DFT code relaxed from the learned potential OrbMol's. Some such vapours are largely dimers, and some of these compounds may never have been made.", "series": ["Core levels of the hydrazines, as free molecules, changing the alkyl groups"], "definition": "A binding energy is the energy that takes one electron out of that atom's core shell, with the other electrons relaxed and the nuclei held, as in the main line of an X-ray photoelectron spectrum (XPS). It counts from the vacuum level. A shift is this line less the other, so that a positive one is a higher binding energy. Its initial-state part is the change in the depth of the shell's Kohn–Sham level without a hole, and its final-state part is the rest, which is negative where the hole is better screened. Satellites, multiplets and vibrations are left out.", "method": "Plane-wave PAW DFT in VASP 6.6.1, in r²SCAN, HSE06, RPBE and PBEsol, all on that one structure, with a cutoff of 450 eV, real-space projectors, Gaussian smearing of 0.05 eV and a cube 14 Å wide, with the Coulomb kernel cut off. The PAW files are C, N_GW and H. Each energy is the difference of two self-consistent total energies, with and without the hole (ΔSCF). The hole is spherical and has no spin, and the rest of the core is frozen. The runs have no spin. The electron leaves the molecule. With a hole the bands' fillings are held, with few or no empty bands, so VASP's warnings of too few bands and of their order are expected. The energy is minimised until a step gains under 3 meV, or for at most 40 steps (twice, if those still gain over 30), in PBEsol from the ground state's orbitals, and then in each other functional from the last one's. That aims at the state which grows out of the ground state, though where the hole pulls an empty level down, electrons can drift into it. Charges are Bader's, from critic2, and count the hole's own. They're only a rough guide to a shift, since a hole makes its atom's basin swell, and the border between two atoms of one element moves easily.", "scale": "The calculation gives only differences, so each functional is made to match one measured line of each element, which no shift depends on: C 1s at 290.84 eV in CH4 gas (as given by Wang and Chong, 2025); N 1s at 405.52 eV in NH3 gas (as given by Jana and Herbert, 2023).", "known_errors": "Our lab check was on free molecules. r²SCAN missed 90 measured shifts between two gases or two atoms of one by 0.14 eV on average, or 7% of their mean size (HSE06 by 0.16 eV, RPBE by 0.21 eV and PBEsol by 0.17 eV), and by 0.8 at most, and had the right sign in 86 of the 86 of 0.2 eV or more. That met our own marks. On the molecules by which we chose the PAW files, r²SCAN's shifts differed on average from those of all-electron PySCF, whose whole core relaxes, by 0.05 eV for C (1%; 10 molecules; 0.03 eV in the final-state part alone) and 0.04 eV for N (1%; 8 molecules; 0.02 eV in the final-state part alone). A line also depends on its structure: bonds 0.02 Å shorter moved one molecule's Hf 4f by 0.22 eV.", "second_code": "PySCF repeated the shifts on the same structures, also with a spherical hole that has no spin, but always in the line's own shell, and with the whole core relaxed. Its r²SCAN has all electrons, scalar relativity (X2C), and Dyall's triple-zeta basis, with its core functions on the hole's atom. That missed 84 of our check's measured shifts by 0.14 eV on average, or 7%, where VASP's r²SCAN missed them by 0.13. Its CCSD(T) correlates the valence of a Hartree–Fock state, in which our own script holds the hole as a fixed potential. It has no relativity, and def2-TZVP, which is uncontracted on the hole's atom. That missed 59 of our check's measured shifts by 0.07 eV on average, or 3%, where VASP's r²SCAN missed them by 0.10.", "lines": [{"line": "C 1s", "atom": "C1", "which_is": "C bonded to 3 H and N", "atoms_like_it_with_itself": 1, "bond_lengths_ang": {"H": [1.09, 1.09, 1.1], "N": [1.45]}, "binding_energy_eV": {"r²SCAN": 291.58, "HSE06": 291.61, "RPBE": 291.52, "PBEsol": 291.59}, "shifts": [{"from": "free CH4's C bonded to 4 H", "eV": {"r²SCAN": 0.74, "HSE06": 0.77, "RPBE": 0.68, "PBEsol": 0.75}, "initial-state_part_in_r²SCAN_eV": 1.12, "final-state_part_in_r²SCAN_eV": -0.38}], "that_shift_in_PySCF": {"eV": {"r²SCAN": 0.73, "CCSD(T)": 0.77}}, "in_r²SCAN": {"bader_charge_without_and_with_the_hole_e": [0.37, -0.75]}}, {"line": "N 1s", "atom": "N2", "which_is": "N bonded to H, N and C", "atoms_like_it_with_itself": 1, "bond_lengths_ang": {"H": [1.01], "N": [1.43], "C": [1.45]}, "binding_energy_eV": {"r²SCAN": 405.71, "HSE06": 405.75, "RPBE": 405.67, "PBEsol": 405.8}, "shifts": [{"from": "free NH3's N bonded to 3 H", "eV": {"r²SCAN": 0.19, "HSE06": 0.23, "RPBE": 0.15, "PBEsol": 0.28}, "initial-state_part_in_r²SCAN_eV": 0.95, "final-state_part_in_r²SCAN_eV": -0.76}], "that_shift_in_PySCF": {"eV": {"r²SCAN": 0.19, "CCSD(T)": 0.18}}, "in_r²SCAN": {"bader_charge_without_and_with_the_hole_e": [-0.76, -0.84]}}, {"line": "N 1s", "atom": "N3", "which_is": "N bonded to 2 H and N", "atoms_like_it_with_itself": 1, "bond_lengths_ang": {"H": [1.01, 1.02], "N": [1.43]}, "binding_energy_eV": {"r²SCAN": 405.69, "HSE06": 405.72, "RPBE": 405.64, "PBEsol": 405.72}, "shifts": [{"from": "free NH3's N bonded to 3 H", "eV": {"r²SCAN": 0.17, "HSE06": 0.2, "RPBE": 0.12, "PBEsol": 0.2}, "initial-state_part_in_r²SCAN_eV": 0.77, "final-state_part_in_r²SCAN_eV": -0.6}], "that_shift_in_PySCF": {"eV": {"r²SCAN": 0.17, "CCSD(T)": 0.24}}, "in_r²SCAN": {"bader_charge_without_and_with_the_hole_e": [-0.78, -0.89]}}], "agreement_of_the_functionals": {"shifts_whose_sign_they_agree_on": 3, "shifts_whose_sign_they_disagree_on": 0, "their_mean_span": "0.10 eV, or 27% of the shifts' mean size"}, "structure": {"about": "In Å. The atoms with lines are numbered.", "atoms": ["C1 0.00 0.00 0.00", "N2 1.21 0.19 0.77", "N3 2.39 0.29 -0.02", "H -0.22 0.91 -0.56", "H 0.07 -0.84 -0.72", "H -0.83 -0.19 0.68", "H 1.36 -0.59 1.40", "H 2.30 -0.28 -0.87", "H 2.47 1.26 -0.33"]}, "run_times": ["a molecule's ground state and core hole in PySCF, in r²SCAN, 3 runs (9 atoms): 21 to 25 s each on 16 vCPUs (AMD EPYC, Intel Xeon).", "a molecule's ground state and core hole in PySCF, in CCSD(T), 3 runs (9 atoms): 46 to 83 s each on 16 vCPUs (AMD EPYC, Intel Xeon)."]}